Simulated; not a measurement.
{"material": "amorphous B₀.₆Ti₀.₄O₁.₄₆N₀.₁₆ on InP", "family": "amorphous insulators on silicon, germanium and other cubic channels", "design": {"channel": "InP", "host": "B", "guest": "Ti", "share": 0.4, "nitrogen": 0.1}, "what": "one periodic stack of amorphous B₀.₆Ti₀.₄O₁.₄₆N₀.₁₆ and InP(001), with two interfaces", "formula": "In48Ti26B39N11O106P40", "method": "A stack is periodic, with two abrupt interfaces on InP(001), and has no native oxide, interlayer, hydrogen or fixed charge. Both of the channel's faces end in In. The insulator has just enough extra anions to take the electrons of the faces' cut bonds. The insulator was melted and quenched between the faces by the learned potential PET-MAD, with every mass set to 25 u, under restraints that keep the channel whole, its back bonds free of anions, the anions apart and the film unpolarised. Then r²SCAN relaxed it for up to about eight steps at one k-point, with the channel's inner planes held, and lined up the two sides by the potentials at their atoms. The insulator's edges are medians over 6 cells of the glass alone, which PET-MAD quenched and r²SCAN relaxed. They are from PBE0 with 1/ε∞ of exact exchange, in one snapshot of PET-MAD's zero-point and 300 K vibrations. The channel's edges are HSE06's at r²SCAN's lattice, with the valence edge raised as spin–orbit coupling raises r²SCAN's. The code is our DFT code, but for the channel's lattice and spin–orbit shift and the glass's ε∞, which are VASP's.", "check_against_measurements": {"summary": "This method failed its check, against internal photoemission from one group on 12 channels and photoemission from seven groups on silicon. Between channels, a change in the insulator's conduction edge over the channel's valence edge was 0.68 eV off (root mean square), where 0.5 was allowed and predicting no change gives 0.70. A change of insulator was 0.69 eV off for electrons, against 0.64, and 0.87 for holes, against 0.92. Without silica, both were about twice as far off as predicting no change. Against internal photoemission, the conduction edges of insulators other than silica lay 0.5 eV too low on silicon, on average, and 0.5 eV too high on germanium. Barriers for holes were 0.7 eV too high on average, and Al₂O₃'s and HfO₂'s on silicon 0.9 to 2.3 eV too high. Nine of the alloy channels weren't compared, SiGe among them. The channel's gap, which the barrier for electrons subtracts, is unchecked, as are the density, the permittivity and the bonds.", "properties": {}}, "caveats": ["The potential feels no long-range field, and it sets where the ions near the interface end up, and so the interface's dipole. Melting eight pairs again in r²SCAN moved their mean barriers by up to 0.7 eV, and the standard errors leave that out.", "A stack has a gap if r²SCAN gives it over 0.3 eV at its one k-point. The others are averaged in, and the mean is unsound if they are the majority.", "By our own rule, a cell is partly crystallised if its cations' strongest Bragg peak is over half a perfect crystal's. Glassy ones have 0.15 to 0.4 of it, and some lie between.", "The hybrid's gaps of these glasses can miss those of real films by about 2 eV either way. Silica's is 9.9 eV against a measured 8.9 (Afanas'ev and Stesmans, 2000)."], "this_stack": {"electron_barrier_ev": 1.775, "hole_barrier_ev": 2.394, "r2scan_gap_at_one_k_point_ev": 1.825}, "mean_of_all_stacks": {"electron_barrier_ev": 1.937, "hole_barrier_ev": 2.234, "percent_with_a_gap": 90.0}, "partly_crystallised": false, "strongest_bragg_peak_of_the_cations": 0.113, "mean_atom_of_the_channel_faces": {"bonds_to_insulator_anions": 2.562, "bonds_to_insulator_cations": 0.312, "bonds_along_the_face": 0.0, "share_with_under_four_bonds": 0.0}, "largest_force_left_ev_angstrom": 0.235, "quench_ps": 14.4, "structure_from_learned_potential": {"lattice_angstrom": [[11.81, 0.0, 0.0], [0.0, 11.81, 0.0], [0.0, 0.0, 34.859]], "sites_fractional": [["In", 0.9886, 0.0214, 0.4201], ["In", 0.2531, 0.2507, 0.4106], ["In", 0.028, 0.5057, 0.4222], ["In", 0.2432, 0.7566, 0.4243], ["In", 0.4922, 0.9817, 0.4289], ["In", 0.7275, 0.2429, 0.4246], ["In", 0.49, 0.5239, 0.4157], ["In", 0.7476, 0.7407, 0.4211], ["P", 0.1326, 0.3843, 0.3743], ["P", 0.3892, 0.1153, 0.3809], ["P", 0.1149, 0.8799, 0.3825], ["P", 0.3698, 0.6485, 0.3752], ["P", 0.6186, 0.3808, 0.3828], ["P", 0.8665, 0.1427, 0.3792], ["P", 0.6284, 0.8747, 0.3812], ["P", 0.8851, 0.621, 0.3841], ["In", 0.0022, 0.2536, 0.3374], ["In", 0.2498, 0.9977, 0.3396], ["In", 0.0018, 0.7516, 0.3385], ["In", 0.2597, 0.5109, 0.336], ["In", 0.5026, 0.2505, 0.3383], ["In", 0.7502, 0.0023, 0.3392], ["In", 0.5074, 0.7588, 0.3367], ["In", 0.7521, 0.4988, 0.3397], ["P", 0.125, 0.125, 0.2964], ["P", 0.375, 0.375, 0.2964], ["P", 0.125, 0.625, 0.2964], ["P", 0.375, 0.875, 0.2964], ["P", 0.625, 0.125, 0.2964], ["P", 0.875, 0.375, 0.2964], ["P", 0.625, 0.625, 0.2964], ["P", 0.875, 0.875, 0.2964], ["In", 0.0, 0.0, 0.2541], ["In", 0.25, 0.25, 0.2541], ["In", 0.0, 0.5, 0.2541], ["In", 0.25, 0.75, 0.2541], ["In", 0.5, 0.0, 0.2541], ["In", 0.75, 0.25, 0.2541], ["In", 0.5, 0.5, 0.2541], ["In", 0.75, 0.75, 0.2541], ["P", 0.125, 0.375, 0.2117], ["P", 0.375, 0.125, 0.2117], ["P", 0.125, 0.875, 0.2117], ["P", 0.375, 0.625, 0.2117], ["P", 0.625, 0.375, 0.2117], ["P", 0.875, 0.125, 0.2117], ["P", 0.625, 0.875, 0.2117], ["P", 0.875, 0.625, 0.2117], ["In", 0.0, 0.25, 0.1694], ["In", 0.25, 0.0, 0.1694], ["In", 0.0, 0.75, 0.1694], ["In", 0.25, 0.5, 0.1694], ["In", 0.5, 0.25, 0.1694], ["In", 0.75, 0.0, 0.1694], ["In", 0.5, 0.75, 0.1694], ["In", 0.75, 0.5, 0.1694], ["P", 0.125, 0.125, 0.127], ["P", 0.375, 0.375, 0.127], ["P", 0.125, 0.625, 0.127], ["P", 0.375, 0.875, 0.127], ["P", 0.625, 0.125, 0.127], ["P", 0.875, 0.375, 0.127], ["P", 0.625, 0.625, 0.127], ["P", 0.875, 0.875, 0.127], ["In", 0.0058, 0.994, 0.0843], ["In", 0.2511, 0.2485, 0.085], ["In", 0.001, 0.4958, 0.0835], ["In", 0.2539, 0.7459, 0.0864], ["In", 0.5023, 0.0001, 0.0844], ["In", 0.7462, 0.2544, 0.0834], ["In", 0.5145, 0.487, 0.0848], ["In", 0.7612, 0.7384, 0.0836], ["P", 0.1319, 0.3727, 0.0385], ["P", 0.3605, 0.1104, 0.0437], ["P", 0.1393, 0.8711, 0.0431], ["P", 0.3846, 0.6172, 0.0486], ["P", 0.6152, 0.3594, 0.036], ["P", 0.8821, 0.1289, 0.0449], ["P", 0.6353, 0.8739, 0.045], ["P", 0.8805, 0.6102, 0.038], ["In", 0.0366, 0.2116, 0.0027], ["In", 0.2686, 0.9722, 0.9905], ["In", 0.0339, 0.7369, 0.0013], ["In", 0.2643, 0.5086, 0.002], ["In", 0.4464, 0.2262, 0.9912], ["In", 0.7542, 0.0078, 0.0037], ["In", 0.5097, 0.7422, 0.0087], ["In", 0.7625, 0.4595, 0.9936], ["O", 0.7774, 0.477, 0.7627], ["O", 0.9693, 0.5423, 0.9376], ["Ti", 0.8613, 0.2253, 0.9209], ["O", 0.1179, 0.153, 0.4309], ["O", 0.0509, 0.7818, 0.5515], ["O", 0.6999, 0.9912, 0.5003], ["B", 0.7761, 0.8837, 0.8331], ["O", 0.387, 0.8212, 0.6765], ["O", 0.8495, 0.7453, 0.5519], ["O", 0.4653, 0.4665, 0.5951], ["Ti", 0.8248, 0.3442, 0.7865], ["B", 0.3784, 0.4575, 0.9371], ["B", 0.452, 0.198, 0.6958], ["O", 0.2939, 0.7486, 0.8898], ["Ti", 0.2815, 0.7259, 0.9452], ["O", 0.0551, 0.9992, 0.4736], ["O", 0.6215, 0.1872, 0.5552], ["Ti", 0.5941, 0.7214, 0.8385], ["O", 0.7656, 0.8234, 0.731], ["B", 0.6457, 0.1678, 0.9606], ["Ti", 0.0746, 0.8728, 0.5084], ["B", 0.6122, 0.6928, 0.4772], ["Ti", 0.3834, 0.1001, 0.6202], ["N", 0.722, 0.2413, 0.7548], ["B", 0.3279, 0.7522, 0.7005], ["B", 0.7267, 0.0177, 0.4622], ["Ti", 0.6521, 0.564, 0.7661], ["B", 0.0001, 0.2478, 0.6706], ["B", 0.9298, 0.4346, 0.9298], ["B", 0.2536, 0.5134, 0.4613], ["Ti", 0.3349, 0.9031, 0.4943], ["O", 0.6767, 0.4126, 0.5463], ["Ti", 0.2197, 0.9275, 0.8897], ["O", 0.8929, 0.199, 0.7841], ["N", 0.9324, 0.7422, 0.9518], ["O", 0.1677, 0.0718, 0.9024], ["O", 0.0458, 0.4827, 0.7052], ["Ti", 0.574, 0.5885, 0.6067], ["O", 0.7313, 0.7959, 0.9552], ["Ti", 0.0851, 0.8003, 0.7333], ["B", 0.1836, 0.6013, 0.8134], ["O", 0.9613, 0.405, 0.8259], ["O", 0.668, 0.8578, 0.8437], ["O", 0.7544, 0.2642, 0.4818], ["B", 0.5934, 0.96, 0.5152], ["O", 0.0279, 0.9127, 0.8951], ["O", 0.3044, 0.036, 0.4706], ["B", 0.7011, 0.6834, 0.9574], ["B", 0.1427, 0.3602, 0.6367], ["B", 0.8972, 0.6307, 0.9444], ["Ti", 0.4039, 0.3475, 0.6362], ["Ti", 0.6952, 0.5181, 0.8658], ["O", 0.9942, 0.3929, 0.7638], ["O", 0.6647, 0.6684, 0.5697], ["N", 0.7805, 0.9716, 0.6595], ["O", 0.5366, 0.6476, 0.6503], ["O", 0.6173, 0.5631, 0.8197], ["O", 0.8208, 0.5503, 0.5531], ["O", 0.8209, 0.0631, 0.738], ["O", 0.0086, 0.6743, 0.7203], ["B", 0.7267, 0.8758, 0.6414], ["O", 0.9968, 0.9096, 0.7117], ["Ti", 0.1468, 0.1105, 0.5613], ["O", 0.366, 0.3863, 0.9695], ["B", 0.0129, 0.3888, 0.7243], ["Ti", 0.0505, 0.0426, 0.9324], ["B", 0.1802, 0.807, 0.8151], ["O", 0.7544, 0.1503, 0.9495], ["O", 0.8819, 0.5722, 0.6807], ["Ti", 0.743, 0.6256, 0.6674], ["O", 0.1826, 0.9929, 0.529], ["Ti", 0.9677, 0.4905, 0.5893], ["B", 0.7016, 0.2773, 0.8538], ["O", 0.2849, 0.2512, 0.4697], ["O", 0.36, 0.8487, 0.5438], ["O", 0.2722, 0.1453, 0.5892], ["O", 0.7812, 0.6012, 0.9462], ["O", 0.5754, 0.2517, 0.9463], ["O", 0.8248, 0.9644, 0.4521], ["O", 0.7637, 0.7678, 0.6501], ["B", 0.3301, 0.7207, 0.8538], ["B", 0.4803, 0.6354, 0.5315], ["Ti", 0.4959, 0.5643, 0.7005], ["N", 0.3845, 0.2026, 0.6656], ["Ti", 0.0892, 0.3703, 0.5075], ["O", 0.3804, 0.8052, 0.9741], ["B", 0.582, 0.9432, 0.5885], ["N", 0.2386, 0.6974, 0.8242], ["Ti", 0.6449, 0.2884, 0.5161], ["O", 0.4628, 0.4357, 0.6728], ["B", 0.9322, 0.9655, 0.8819], ["O", 0.9702, 0.3882, 0.8943], ["B", 0.9299, 0.444, 0.8627], ["Ti", 0.8011, 0.1082, 0.6311], ["O", 0.065, 0.4375, 0.6246], ["O", 0.6417, 0.8837, 0.6151], ["Ti", 0.1691, 0.1132, 0.4801], ["O", 0.7879, 0.236, 0.8746], ["O", 0.9198, 0.9558, 0.5335], ["O", 0.3877, 0.8404, 0.4469], ["O", 0.5208, 0.3104, 0.486], ["O", 0.9839, 0.29, 0.7073], ["O", 0.917, 0.0703, 0.8984], ["B", 0.847, 0.8265, 0.957], ["N", 0.1162, 0.2129, 0.5213], ["O", 0.3661, 0.3613, 0.5461], ["B", 0.9782, 0.5784, 0.7021], ["O", 0.6649, 0.7279, 0.7809], ["O", 0.608, 0.6416, 0.9737], ["B", 0.5943, 0.2047, 0.5932], ["O", 0.1042, 0.2623, 0.6534], ["O", 0.4458, 0.6801, 0.5665], ["O", 0.417, 0.1791, 0.8983], ["O", 0.6543, 0.6121, 0.7107], ["O", 0.1084, 0.8114, 0.7845], ["O", 0.5237, 0.6976, 0.5029], ["O", 0.4136, 0.4164, 0.9029], ["N", 0.3622, 0.4719, 0.4511], ["B", 0.3858, 0.7819, 0.5733], ["O", 0.9563, 0.8005, 0.4805], ["O", 0.9157, 0.1886, 0.6539], ["O", 0.5017, 0.0193, 0.5982], ["O", 0.9746, 0.6473, 0.5949], ["O", 0.465, 0.521, 0.5282], ["O", 0.1988, 0.869, 0.9415], ["O", 0.7298, 0.3642, 0.8276], ["B", 0.7758, 0.4426, 0.5627], ["N", 0.1261, 0.5162, 0.8015], ["O", 0.3465, 0.5688, 0.943], ["O", 0.2007, 0.8118, 0.4833], ["O", 0.3601, 0.7958, 0.6108], ["O", 0.1819, 0.5889, 0.4421], ["Ti", 0.3732, 0.359, 0.4913], ["O", 0.6555, 0.08, 0.4397], ["O", 0.318, 0.9737, 0.64], ["O", 0.1129, 0.0601, 0.9827], ["O", 0.3692, 0.0855, 0.9555], ["B", 0.4291, 0.4482, 0.558], ["O", 0.8477, 0.383, 0.5849], ["O", 0.0018, 0.398, 0.467], ["O", 0.7041, 0.5303, 0.6276], ["O", 0.3623, 0.9844, 0.8955], ["O", 0.8537, 0.5282, 0.8647], ["O", 0.8734, 0.9345, 0.9669], ["O", 0.2219, 0.7842, 0.7116], ["O", 0.4865, 0.2419, 0.603], ["O", 0.2149, 0.4596, 0.4944], ["Ti", 0.516, 0.2979, 0.8973], ["B", 0.9634, 0.726, 0.567], ["O", 0.2045, 0.897, 0.8372], ["N", 0.8535, 0.3684, 0.9509], ["O", 0.439, 0.725, 0.8419], ["O", 0.0169, 0.0583, 0.5829], ["O", 0.2553, 0.3777, 0.6301], ["O", 0.636, 0.4192, 0.8961], ["B", 0.6204, 0.2221, 0.7399], ["O", 0.1775, 0.6539, 0.9777], ["O", 0.6494, 0.6604, 0.8814], ["O", 0.5021, 0.9636, 0.4921], ["B", 0.7432, 0.8077, 0.7689], ["O", 0.0022, 0.1973, 0.9441], ["B", 0.7719, 0.6554, 0.5588], ["O", 0.6714, 0.187, 0.6222], ["B", 0.3535, 0.8654, 0.6422], ["B", 0.8148, 0.1591, 0.759], ["Ti", 0.8463, 0.9401, 0.7093], ["O", 0.5924, 0.2417, 0.8548], ["B", 0.0364, 0.4437, 0.7975], ["O", 0.8586, 0.9187, 0.8567], ["B", 0.9188, 0.0207, 0.5661], ["O", 0.0405, 0.4556, 0.5466], ["O", 0.6044, 0.1017, 0.9888], ["Ti", 0.829, 0.8549, 0.5008], ["N", 0.5242, 0.1984, 0.7242], ["O", 0.5219, 0.5028, 0.7487], ["B", 0.3813, 0.0825, 0.9161], ["O", 0.3746, 0.652, 0.7117], ["N", 0.7132, 0.76, 0.481], ["O", 0.6008, 0.9154, 0.5509], ["O", 0.8192, 0.0507, 0.5831], ["O", 0.805, 0.8697, 0.7947], ["O", 0.6071, 0.6295, 0.4436]]}, "structure_after_r2scan": {"lattice_angstrom": [[11.81, 0.0, 0.0], [0.0, 11.81, 0.0], [0.0, 0.0, 34.859]], "sites_fractional": [["In", 0.989, 0.0235, 0.4209], ["In", 0.2502, 0.2449, 0.4116], ["In", 0.0247, 0.5068, 0.4235], ["In", 0.2417, 0.7596, 0.4254], ["In", 0.5004, 0.9825, 0.4259], ["In", 0.7313, 0.2466, 0.4241], ["In", 0.4892, 0.5304, 0.4186], ["In", 0.7499, 0.7396, 0.4228], ["P", 0.1329, 0.3849, 0.3764], ["P", 0.3881, 0.1146, 0.3807], ["P", 0.1134, 0.8811, 0.3834], ["P", 0.3676, 0.6492, 0.3762], ["P", 0.6162, 0.3848, 0.3844], ["P", 0.8681, 0.1446, 0.3789], ["P", 0.6329, 0.8717, 0.3809], ["P", 0.884, 0.6212, 0.3842], ["In", 0.0041, 0.2554, 0.3375], ["In", 0.2485, 0.9963, 0.3395], ["In", 0.0019, 0.7518, 0.3388], ["In", 0.2592, 0.5101, 0.3365], ["In", 0.503, 0.2517, 0.3387], ["In", 0.7518, 0.0034, 0.3391], ["In", 0.5065, 0.7573, 0.337], ["In", 0.7505, 0.4986, 0.3398], ["P", 0.125, 0.125, 0.2964], ["P", 0.375, 0.375, 0.2964], ["P", 0.125, 0.625, 0.2964], ["P", 0.375, 0.875, 0.2964], ["P", 0.625, 0.125, 0.2964], ["P", 0.875, 0.375, 0.2964], ["P", 0.625, 0.625, 0.2964], ["P", 0.875, 0.875, 0.2964], ["In", 0.0, 0.0, 0.2541], ["In", 0.25, 0.25, 0.2541], ["In", 0.0, 0.5, 0.2541], ["In", 0.25, 0.75, 0.2541], ["In", 0.5, 0.0, 0.2541], ["In", 0.75, 0.25, 0.2541], ["In", 0.5, 0.5, 0.2541], ["In", 0.75, 0.75, 0.2541], ["P", 0.125, 0.375, 0.2117], ["P", 0.375, 0.125, 0.2117], ["P", 0.125, 0.875, 0.2117], ["P", 0.375, 0.625, 0.2117], ["P", 0.625, 0.375, 0.2117], ["P", 0.875, 0.125, 0.2117], ["P", 0.625, 0.875, 0.2117], ["P", 0.875, 0.625, 0.2117], ["In", 0.0, 0.25, 0.1694], ["In", 0.25, 0.0, 0.1694], ["In", 0.0, 0.75, 0.1694], ["In", 0.25, 0.5, 0.1694], ["In", 0.5, 0.25, 0.1694], ["In", 0.75, 0.0, 0.1694], ["In", 0.5, 0.75, 0.1694], ["In", 0.75, 0.5, 0.1694], ["P", 0.125, 0.125, 0.127], ["P", 0.375, 0.375, 0.127], ["P", 0.125, 0.625, 0.127], ["P", 0.375, 0.875, 0.127], ["P", 0.625, 0.125, 0.127], ["P", 0.875, 0.375, 0.127], ["P", 0.625, 0.625, 0.127], ["P", 0.875, 0.875, 0.127], ["In", 0.0011, 0.9984, 0.0847], ["In", 0.2483, 0.2511, 0.0853], ["In", 0.998, 0.4985, 0.0841], ["In", 0.2505, 0.7489, 0.0865], ["In", 0.4993, 0.0031, 0.0846], ["In", 0.7403, 0.2589, 0.0834], ["In", 0.512, 0.4888, 0.0847], ["In", 0.7553, 0.7433, 0.0838], ["P", 0.1273, 0.3758, 0.0399], ["P", 0.3526, 0.1088, 0.0448], ["P", 0.1302, 0.8722, 0.0443], ["P", 0.3807, 0.6195, 0.0493], ["P", 0.6061, 0.3596, 0.0356], ["P", 0.8719, 0.1292, 0.046], ["P", 0.6303, 0.8785, 0.0445], ["P", 0.8721, 0.6118, 0.0394], ["In", 0.0228, 0.2196, 0.0051], ["In", 0.2494, 0.9757, 0.9918], ["In", 0.0223, 0.7371, 0.0034], ["In", 0.2591, 0.5109, 0.0036], ["In", 0.4313, 0.2245, 0.9912], ["In", 0.7442, 0.0153, 0.0024], ["In", 0.4997, 0.748, 0.009], ["In", 0.7497, 0.4707, 0.9953], ["O", 0.7461, 0.4855, 0.7643], ["O", 0.9601, 0.5506, 0.9383], ["Ti", 0.8473, 0.239, 0.9217], ["O", 0.1116, 0.1578, 0.4342], ["O", 0.0474, 0.7959, 0.5546], ["O", 0.6998, 0.0043, 0.5007], ["B", 0.7425, 0.8956, 0.8387], ["O", 0.2785, 0.832, 0.6752], ["O", 0.8458, 0.7592, 0.553], ["O", 0.4662, 0.4877, 0.5951], ["Ti", 0.8006, 0.3524, 0.7872], ["B", 0.3597, 0.455, 0.9376], ["B", 0.4414, 0.219, 0.6956], ["O", 0.266, 0.7485, 0.8918], ["Ti", 0.2642, 0.7269, 0.9472], ["O", 0.055, 0.0015, 0.475], ["O", 0.6108, 0.1991, 0.5538], ["Ti", 0.5654, 0.7263, 0.8415], ["O", 0.7152, 0.8559, 0.736], ["B", 0.6306, 0.1721, 0.9602], ["Ti", 0.0797, 0.8803, 0.5103], ["B", 0.6096, 0.7092, 0.4784], ["Ti", 0.3809, 0.1179, 0.6194], ["N", 0.7149, 0.25, 0.7501], ["B", 0.2637, 0.7382, 0.6971], ["B", 0.7283, 0.0256, 0.4624], ["Ti", 0.6263, 0.5797, 0.7672], ["B", 0.9993, 0.2602, 0.6707], ["B", 0.9163, 0.4442, 0.9311], ["B", 0.2478, 0.5169, 0.4621], ["Ti", 0.3462, 0.9042, 0.4928], ["O", 0.68, 0.4199, 0.5444], ["Ti", 0.1909, 0.9272, 0.8932], ["O", 0.8666, 0.2061, 0.7884], ["N", 0.9256, 0.7505, 0.9531], ["O", 0.147, 0.071, 0.9091], ["O", 0.002, 0.4917, 0.706], ["Ti", 0.5677, 0.6142, 0.6062], ["O", 0.7252, 0.8069, 0.9563], ["Ti", 0.0381, 0.7814, 0.7395], ["B", 0.1575, 0.6053, 0.8148], ["O", 0.9346, 0.4101, 0.8271], ["O", 0.6372, 0.8618, 0.8502], ["O", 0.7533, 0.263, 0.4822], ["B", 0.5925, 0.9743, 0.5143], ["O", 0.0022, 0.9206, 0.8967], ["O", 0.2955, 0.0348, 0.4754], ["B", 0.6951, 0.6938, 0.958], ["B", 0.1385, 0.3767, 0.6368], ["B", 0.8892, 0.6404, 0.9442], ["Ti", 0.4, 0.3672, 0.6346], ["Ti", 0.6684, 0.5205, 0.8664], ["O", 0.9689, 0.398, 0.7651], ["O", 0.659, 0.6842, 0.5673], ["N", 0.7577, 0.0076, 0.6606], ["O", 0.5368, 0.6775, 0.651], ["O", 0.5924, 0.5702, 0.8209], ["O", 0.8165, 0.5647, 0.5526], ["O", 0.8205, 0.0707, 0.7383], ["O", 0.9478, 0.6575, 0.741], ["B", 0.7122, 0.9066, 0.6434], ["O", 0.9569, 0.8859, 0.7125], ["Ti", 0.1317, 0.128, 0.5642], ["O", 0.3531, 0.3848, 0.9706], ["B", 0.9923, 0.3944, 0.7258], ["Ti", 0.0232, 0.0468, 0.9367], ["B", 0.1515, 0.8125, 0.8178], ["O", 0.7423, 0.1632, 0.9516], ["O", 0.8544, 0.6055, 0.6837], ["Ti", 0.7171, 0.6571, 0.6687], ["O", 0.1627, 0.01, 0.5338], ["Ti", 0.9649, 0.5072, 0.5907], ["B", 0.6791, 0.2815, 0.8548], ["O", 0.286, 0.2489, 0.4706], ["O", 0.3521, 0.8731, 0.5461], ["O", 0.2632, 0.1593, 0.5906], ["O", 0.7735, 0.6127, 0.9458], ["O", 0.5561, 0.2513, 0.9453], ["O", 0.827, 0.9714, 0.4533], ["O", 0.7498, 0.8074, 0.6606], ["B", 0.3011, 0.7235, 0.8555], ["B", 0.4836, 0.6614, 0.5325], ["Ti", 0.4786, 0.5837, 0.6994], ["N", 0.3791, 0.2229, 0.6641], ["Ti", 0.0734, 0.3811, 0.5086], ["O", 0.3669, 0.8051, 0.9746], ["B", 0.5822, 0.9659, 0.5885], ["N", 0.2095, 0.7034, 0.8262], ["Ti", 0.6427, 0.2968, 0.5145], ["O", 0.4625, 0.4542, 0.6713], ["B", 0.9083, 0.9777, 0.8836], ["O", 0.9524, 0.3944, 0.8954], ["B", 0.9057, 0.4473, 0.864], ["Ti", 0.7924, 0.1357, 0.63], ["O", 0.0588, 0.4549, 0.6272], ["O", 0.6404, 0.8967, 0.6133], ["Ti", 0.1639, 0.1199, 0.4833], ["O", 0.7676, 0.2512, 0.8768], ["O", 0.9122, 0.9687, 0.5354], ["O", 0.3893, 0.8461, 0.4444], ["O", 0.519, 0.3224, 0.4846], ["O", 0.9901, 0.2916, 0.7091], ["O", 0.9021, 0.0858, 0.8985], ["B", 0.8415, 0.8361, 0.9567], ["N", 0.1074, 0.2267, 0.5226], ["O", 0.3693, 0.3882, 0.5449], ["B", 0.9342, 0.5861, 0.7107], ["O", 0.6354, 0.7421, 0.7855], ["O", 0.6052, 0.6493, 0.9759], ["B", 0.5857, 0.2211, 0.5916], ["O", 0.1024, 0.277, 0.6529], ["O", 0.4429, 0.7045, 0.5671], ["O", 0.3913, 0.1766, 0.8987], ["O", 0.6346, 0.6308, 0.7129], ["O", 0.0779, 0.8205, 0.7877], ["O", 0.5179, 0.7261, 0.5029], ["O", 0.3886, 0.4131, 0.9029], ["N", 0.3609, 0.4832, 0.455], ["B", 0.3765, 0.8017, 0.5745], ["O", 0.9583, 0.8069, 0.4835], ["O", 0.9107, 0.2094, 0.6536], ["O", 0.5137, 0.0489, 0.6012], ["O", 0.9652, 0.663, 0.5975], ["O", 0.48, 0.5466, 0.5297], ["O", 0.1767, 0.8654, 0.945], ["O", 0.7018, 0.3663, 0.8273], ["B", 0.775, 0.4556, 0.5618], ["N", 0.1015, 0.5185, 0.8035], ["O", 0.3291, 0.5664, 0.9445], ["O", 0.2054, 0.8165, 0.486], ["O", 0.3427, 0.8045, 0.6118], ["O", 0.177, 0.5936, 0.4437], ["Ti", 0.3694, 0.362, 0.4913], ["O", 0.6579, 0.0843, 0.4386], ["O", 0.3289, 0.9887, 0.6399], ["O", 0.0919, 0.0633, 0.9861], ["O", 0.349, 0.0866, 0.9567], ["B", 0.4358, 0.4722, 0.557], ["O", 0.845, 0.3999, 0.586], ["O", 0.9819, 0.4079, 0.4692], ["O", 0.6978, 0.5611, 0.6271], ["O", 0.3354, 0.9815, 0.8978], ["O", 0.827, 0.5285, 0.8673], ["O", 0.8679, 0.9462, 0.9652], ["O", 0.1626, 0.7283, 0.7158], ["O", 0.4782, 0.2621, 0.601], ["O", 0.2035, 0.4531, 0.4922], ["Ti", 0.4907, 0.2941, 0.8969], ["B", 0.9581, 0.7404, 0.5689], ["O", 0.1764, 0.9009, 0.8405], ["N", 0.841, 0.3796, 0.9531], ["O", 0.4104, 0.7283, 0.8442], ["O", 0.9989, 0.0801, 0.5852], ["O", 0.2509, 0.3974, 0.63], ["O", 0.6088, 0.4188, 0.8956], ["B", 0.6098, 0.2363, 0.7376], ["O", 0.1662, 0.6544, 0.9816], ["O", 0.6212, 0.6596, 0.8839], ["O", 0.5049, 0.9723, 0.4895], ["B", 0.7046, 0.8309, 0.7737], ["O", 0.984, 0.2039, 0.9472], ["B", 0.7676, 0.6694, 0.5576], ["O", 0.6667, 0.2197, 0.62], ["B", 0.3177, 0.8751, 0.6416], ["B", 0.8036, 0.1666, 0.7587], ["Ti", 0.8151, 0.9458, 0.7093], ["O", 0.5733, 0.2369, 0.8561], ["B", 0.0106, 0.4476, 0.7989], ["O", 0.8234, 0.9302, 0.8632], ["B", 0.9048, 0.0361, 0.5671], ["O", 0.0411, 0.4732, 0.5486], ["O", 0.5907, 0.1027, 0.9879], ["Ti", 0.8313, 0.8663, 0.5015], ["N", 0.5061, 0.2185, 0.7263], ["O", 0.4929, 0.5286, 0.7489], ["B", 0.3562, 0.0811, 0.9171], ["O", 0.3471, 0.6601, 0.7024], ["N", 0.714, 0.7699, 0.4823], ["O", 0.5896, 0.9373, 0.5508], ["O", 0.8035, 0.0636, 0.5837], ["O", 0.7674, 0.8905, 0.7999], ["O", 0.6036, 0.6398, 0.4464]]}, "definitions": "The barrier for holes is the channel's valence edge less the insulator's, and that for electrons is the insulator's conduction edge less the channel's. By our own rule, the glass's valence edge passes over one filled level for every 20 anions, which in oxides usually puts it 0.2 to 0.7 eV under the highest, and with nitrogen can put it further. Its conduction edge passes over up to as many empty levels that are spread over fewer than ten atoms.", "run_times": ["r²SCAN and HSE06 on the channel's crystal in our DFT code (8 atoms): 28 s on 16 vCPUs (AMD EPYC).", "melt, quench and vibrations of the glass with PET-MAD, 6 runs (118 atoms): 1,337 to 2,561 s each on 4 vCPUs (AMD EPYC, Intel Xeon).", "r²SCAN relaxation of the glass in our DFT code, 6 runs (118 atoms): 423 to 1,026 s each on 16 vCPUs (AMD EPYC, Intel Xeon).", "levels of the glass in our DFT code, once with HSE06 and twice with dielectric-dependent PBE0, 6 runs (118 atoms): 294 to 524 s each on 16 vCPUs (AMD EPYC, Intel Xeon).", "melt and quench of the insulator on the channel with PET-MAD, 10 runs (270 atoms): 681 to 2,494 s each on 16 vCPUs (AMD EPYC, Intel Xeon).", "r²SCAN relaxation of the stack in our DFT code, 10 runs (270 atoms): 243 to 855 s each on 16 vCPUs (AMD EPYC, Intel Xeon)."]}